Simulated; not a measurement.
{"formula": "Cu2ZnGeS4", "space_group": "Pmn2_1", "property": "point defect", "of": {"defect": "interstitial H"}, "method": {"name": "HSE06 supercell at one k-point, with the atoms held where r²SCAN left them after a search in PBEsol, and corrected for its size", "program": "VASP 6.6.1, with our DFT code for the band gap and the permittivities, and pydefect 0.10.1 for the correction", "known_error": "This sort of defect wasn't checked systematically, but donors' levels deeper than 0.1 eV were 0.3 eV from measured ones on average, and anion vacancies' 0.5 eV."}, "notes": ["Charges from +1 to −1 were calculated, in a supercell of 64 atoms whose images lie 11.6 Å apart. There, at one mean-value k-point, away from Γ, VASP relaxed twelve defect structures with PBEsol, and then, with r²SCAN, the best at each charge that the defect held. A relaxation stops, often at its first step in the second functional, once it is predicted to gain under 4 meV more in the first or 8 meV in the second, and that gain is counted. One that runs out of steps may have up to 50 meV left. The size correction (after Kumagai and Oba) uses a static permittivity of 9.3 to 10.2 by axis.", "Only its likeliest places were calculated, so a lower one may have been missed. Only the nearest neighbours are listed, so longer bonds may be left out.", "The remaining notes are on the crystal's structure and ground state.", "A real form can lie above another if it is made at high pressure or temperature. DFT can also misrank two forms, as r²SCAN puts rutile above anatase, and hcp Co above bcc.", "r²SCAN puts Cu's and Ag's filled d levels too high, so such a compound's gap is typically 0.6 to 1.1 eV too narrow, and can close."], "caution": "The crystal's structure or ground state is in some doubt; see the notes after the results.", "values": {"host_band_gap_eV": 1.77, "stable_charges": [1, -1], "transition_levels": [{"charges": "+1/-1", "above_valence_band_eV": 1.09, "below_conduction_band_eV": 0.69}]}, "structure": {"cell": {"a": 7.414, "b": 6.482, "c": 6.17}, "sites": [["Cu", "4b", 0.2492, 0.17, 0], ["Zn", "2a", 0, 0.3437, 0.4924], ["Ge", "2a", 0, 0.6672, 0.9924], ["S", "2a", 0, 0.341, 0.8723], ["S", "2a", 0, 0.678, 0.3571], ["S", "4b", 0.2441, 0.8379, 0.8686]], "relaxed_in": "r²SCAN", "starting_structure": "a calculated one from the Materials Project"}, "ground_state": {"method": "r²SCAN", "program": "our DFT code", "energy_above_hull_meV_per_atom": 6, "magnetic_order": "none"}, "notes_on_the_results": {"notes": ["VASP then ran HSE06 on three of the defect's structures and on the perfect cell, with the atoms held. Those are the states that were stable in r²SCAN or might become so, and the hybrid hasn't tested any other charge. The valence-band top is the perfect cell's highest level, moved by r²SCAN's step from its k-point to the true top, and the gap of 1.8 eV is HSE06's by our DFT code.", "As the Fermi level rises through the gap, the defect's charge goes from +1 to −1. (+1/−1) lies 1.09 eV above the valence-band top and 0.69 eV below the conduction-band bottom. It takes more than one electron at once (negative U), and there the charge 0 lies 0.50 eV higher.", "Counting from the valence-band top, the study from r²SCAN's energies, in the same gap, has (+1/−1) at 1.08 eV.", "At a charge of +1, it has 1 S at 1.39 Å, and one Cu atom has moved 0.7 Å away from it. At a charge of −1, it has 1 S at 1.38 Å, and one S atom has moved 0.8 Å towards it.", "The remaining notes are on the crystal's structure and ground state.", "The crystal lies 6 meV per atom above another structure of this formula, one from our own calculations in space group I-4."]}, "run_times": {"this_property": ["Our DFT code, r²SCAN single point (16 atoms, 36 k-points): 16 s on 4 vCPUs (AMD EPYC).", "Our DFT code, HSE06 single point with band energies (16 atoms, 54 k-points, bands at 1 k-point): 2.0 min on 16 vCPUs (AMD EPYC).", "Our DFT code, r²SCAN single point with band energies (16 atoms, 64 k-points, bands at 4 k-points): 22 s on 4 vCPUs (AMD EPYC).", "Our DFT code, r²SCAN DFPT Γ-point phonons, permittivity and Born charges with their ground state (16 atoms, 96 k-points, 294-point k-mesh for the density and further k-points of its own for the field's response): 3.4 min on 16 vCPUs (AMD EPYC).", "pydefect, finite-size charge corrections, 18 runs: 2 to 3 s each on 4 vCPUs, summing to 43 s.", "Its runs, timed or not, include those on the perfect crystal, and the semilocal search for the defect's structures."]}}